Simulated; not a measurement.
{"formula": "Ag2HgSiTeS3", "space_group": "Cm", "property": "second-order optical susceptibility", "method": {"name": "r²SCAN perturbation theory to third order, for the electrons at low frequency with the ions held, on the structure from r²SCAN+rVV10", "program": "The DFT code, with our own scripts for the figures over directions", "known_error": "In our tests on CdTe, ZnGeP₂, GaAs and ZnO, whose gaps in r²SCAN are under 1.5 eV, the largest entries were 1.2, 1.2, 1.35 and 3.2 times those measured with infrared light (ZnO's by Zu et al., arXiv:2304.14532), and a smaller entry was far rougher."}, "notes": ["The response has local fields but no excitons, and keeps r²SCAN's own gap, which is about 0.6 eV on its k-mesh, though a mesh can miss the band edges.", "d is half of χ⁽²⁾, in Voigt's notation with x along a, y along b and z normal to both. Symmetry, and Kleinman's at low frequency, gives the entries that aren't listed, and all change sign in the inverted crystal.", "A powder's d is Kurtz and Perry's root mean square over orientations, which ignores phase matching. The largest d is a size, without its sign.", "The tests that give the known error had no compound of Hg.", "The values leave out spin–orbit coupling.", "The remaining notes are on the crystal's structure and ground state.", "r²SCAN+rVV10 puts Cu's and Ag's filled d levels too high, so such a compound's gap is typically 0.6 to 1.1 eV too narrow, and can close."], "values": {"powder_d_pm_per_V": 56.4, "largest_d_with_pump_and_harmonic_polarised_alike_pm_per_V": 123, "light_polarised_for_that_d": "at θ = 55° from z and φ = 0° from x", "d_pm_per_V": {"d11": 71.5, "d31": 43.3, "d13": 36.1, "d33": 24.6, "d32": 12.4, "d12": 11.1}, "refractive_indices_for_light_polarised": {"at θ = 4° from z and φ = 180° from x": 2.734, "along b": 2.737, "at θ = 86° from z and φ = 0° from x": 2.918}, "miller_ratio_pm_per_V": 0.177}, "structure": {"cell": {"a": 8.231, "b": 7.89, "c": 7.065, "beta": 124.13}, "sites": [["Ag", "4b", 0, 0.2003, 0], ["Hg", "2a", 0.4474, 0, 0.4881], ["Si", "2a", 0.9356, 0, 0.4558], ["Te", "2a", 0.3026, 0, 0.7521], ["S", "2a", 0.8252, 0, 0.6646], ["S", "4b", 0.3562, 0.2822, 0.2413]], "relaxed_in": "r²SCAN+rVV10", "starting_structure": "a calculated one from the Open Quantum Materials Database"}, "ground_state": {"method": "r²SCAN+rVV10", "program": "dft", "energy_above_hull_meV_per_atom": 68, "magnetic_order": "none"}, "notes_on_the_results": {"notes": ["Miller's ratio is the powder's d over the cube of the mean linear susceptibility. The run bounds its own numerical error at 0.13 pm/V in an entry of d."]}, "run_times": {"this_property": ["r²SCAN DFPT Raman tensors and χ⁽²⁾ with their ground state (8 atoms, 4×4×4 k-mesh, 1,089-point k-mesh for the density and further k-points of its own for the field's response): 13 min on 16 vCPUs (AMD EPYC)."]}}